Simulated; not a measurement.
{"formula": "Co2Te2BrCl", "space_group": "Pmm2", "property": "band gap", "method": {"name": "HSE06, without phonons or spin–orbit coupling", "program": "dft", "known_error": "In our tests HSE06 left no gap in two magnets that are measured to have one of about 1 eV or more."}, "notes": ["The calculation keeps the crystal's symmetry, so it could miss a gap that needs orbitals or charges to order, or atoms to pair.", "The remaining notes are on the crystal's structure and ground state.", "Without a U, r²SCAN+rVV10 can turn an insulating oxide or halide with moments into a metal.", "r²SCAN+rVV10 can give a metal moments that are too large, or that the real one lacks, and can choose the wrong order."], "caution": "The crystal's structure or ground state is in some doubt; see the notes after the results.", "structure": {"cell": {"a": 3.558, "b": 5.152, "c": 7.286}, "sites": [["Co", "1a", 0, 0, 0], ["Co", "1d", 0.5, 0.5, 0.3099], ["Te", "1b", 0, 0.5, 0.0695], ["Te", "1c", 0.5, 0, 0.2407], ["Br", "1b", 0, 0.5, 0.5333], ["Cl", "1c", 0.5, 0, 0.7957]], "relaxed_in": "r²SCAN+rVV10", "starting_structure": "a calculated one, made by putting other elements into a structure from the Materials Project or the Crystallography Open Database and relaxing it with the learned potential PET-OMat"}, "values": {"band_gap_eV": 0.0, "sizes_of_the_largest_moments_within_atomic_spheres_μB": {"Co": 0.79}}, "ground_state": {"method": "r²SCAN+rVV10", "program": "dft", "energy_above_hull_meV_per_atom": 154, "band_gap_eV": 0.0, "band_gap_with_spin_orbit_eV": 0.0, "magnetic_order": "antiferromagnetic"}, "notes_on_the_results": {"notes": ["The valence and conduction bands overlap, by at least 0.03 eV.", "The remaining notes are on the crystal's structure and ground state.", "The crystal's relaxation moved far from the starting structure.", "In its magnetic order, a distortion shifts atoms by up to 0.01 Å, which is averaged out in the structure that is given."]}, "run_times": {"this_property": ["HSE06 single point with band energies (12 atoms, 64 k-points, bands at 6 k-points, spin-polarised): 3.1 min on 16 vCPUs (Intel Xeon).", "HSE06 single point with band energies (12 atoms, 64 k-points, bands at 6 k-points, spin-polarised): 90 s on 32 vCPUs (Intel Xeon).", "PBEsol+U single point, 2 runs (12 atoms, 12 k-points, spin-polarised): 14 to 15 s each on 4 vCPUs (Intel Xeon).", "PBEsol+U search for the lowest filling of the orbitals (12 atoms, 12 k-points, spin-polarised, light settings): 83 s on 4 vCPUs (Intel Xeon).", "Together these used 1.7 vCPU-hours."]}}